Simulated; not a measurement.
{"formula": "CsRbBiF6", "space_group": "P-31c", "property": "band gap", "method": {"name": "HSE06, without phonons or spin–orbit coupling, but for the values that name the coupling", "program": "dft", "known_error": "We have no test on such magnets, and in our tests on 44 magnetic insulators of 3d metals HSE06 missed the measured gap by 0.7 eV on average."}, "notes": ["Whether the gap is direct is judged in the zone of the magnetic cell, which is twice as large as the crystal's primitive cell and folds its bands.", "That is with the moments along c, and is only an estimate, since a magnet's band edges may be other states in the two methods.", "The remaining notes are on the crystal's structure and ground state.", "r²SCAN can choose the wrong magnetic order, or give one to a crystal that really has none."], "caution": "The crystal's structure or ground state is in some doubt; see the notes after the results.", "structure": {"cell": {"a": 6.892, "c": 10.724}, "sites": [["Cs", "2b", 0, 0, 0], ["Rb", "2c", "1/3", "2/3", 0.25], ["Bi", "2d", "2/3", "1/3", 0.25], ["F", "12i", 0.0721, 0.4092, 0.6404]], "relaxed_in": "r²SCAN", "starting_structure": "a calculated one from the Alexandria database"}, "values": {"band_gap_eV": 1.57, "gap_type": "indirect, but nearly direct", "least_direct_gap_eV": 1.58, "band_gap_with_spin_orbit_eV": 1.57, "sizes_of_the_largest_moments_within_atomic_spheres_μB": {"Bi": 0.15, "F": 0.12}}, "ground_state": {"method": "r²SCAN", "program": "dft", "energy_above_hull_meV_per_atom": 74, "band_gap_eV": 0.67, "band_gap_with_spin_orbit_eV": 0.67, "magnetic_order": "antiferromagnetic"}, "notes_on_the_results": {"notes": ["Spin–orbit coupling doesn't change the gap in r²SCAN on this structure, and so is taken not to change HSE06's.", "The coupling changes the ground state's gap by at most a third, and on average narrows its direct gaps by under a third of the least one, so the bands are taken not to be inverted by it.", "The remaining notes are on the crystal's structure and ground state.", "Each spin is spread over several atoms or lies between them. The spin density's absolute value adds up to 1.11 μB per formula unit, and the moments within atomic spheres, without their signs, to 0.87. The state that counts as parallel spins has a net moment of 1.00 μB per formula unit.", "The ground state's band edges weren't searched for again with spin–orbit coupling, so its gap with that may be too wide.", "By the formula's charges, its Bi has a partly filled s shell, so in the real crystal those ions may split into two valences, and have no moments. In our tests the lowest forms of BaBiO₃, SrBiO₃ and BiO₂ had two Bi sites and no moments."]}, "run_times": {"this_property": ["HSE06 single point with band energies (36 atoms, 12 k-points, bands at 7 k-points, spin-polarised): 2.0 min on 32 vCPUs (Intel Xeon)."]}}